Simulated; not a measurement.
{"formula": "AgGaTe2", "space_group": "I-42d", "property": "vacancy", "of": {"defect": "Ag vacancy", "charge": 0}, "method": {"name": "r²SCAN+rVV10 supercell, relaxed in a fixed cell", "program": "dft", "known_error": "In 25 pure metals the vacancy's energy was 0.3 eV from the measured one on average and up to 1.1 eV off, and five vacancies other than O's in compounds with a gap were 0.2 to 1.1 eV too low; no alloy or metallic compound was checked, and of magnetic compounds only two oxides, whose O vacancies were 0.3 and 0.9 eV too high."}, "notes": ["It is in a supercell of 64 atoms that repeats every 12.7 Å.", "In the compound the chemical potential of Ag is at most its element's, and wherever it is lower, the vacancy costs less by as much.", "This functional tends to spread holes that may really be localised, with a distortion and a deep level, and no starting structure was made to localise one.", "Only the neutral defect was calculated, though in a crystal with a gap a charged one may cost less.", "The values leave out spin–orbit coupling.", "The remaining notes are on the crystal's structure and ground state.", "r²SCAN+rVV10 puts Cu's and Ag's filled d levels too high, so such a compound's gap is typically 0.6 to 1.1 eV too narrow, and can close.", "With spin–orbit coupling a gap in r²SCAN+rVV10 is usually too narrow, so it needn't be nearer the real one than the gap without."], "caution": "Some of these results are doubtful; see the notes after them.", "values": {"formation_energy_with_its_atom_put_in_its_element_eV": 0.35, "the_same_with_no_atom_moved_eV": 0.72, "element_as": "fcc Ag (space group Fm-3m)", "change_of_net_moment_muB": null}, "structure": {"cell": {"a": 6.327, "c": 12.049}, "sites": [["Ag", "4a", 0, 0, 0], ["Ga", "4b", 0, 0, 0.5], ["Te", "8d", 0.2685, 0.25, 0.125]], "relaxed_in": "r²SCAN+rVV10", "starting_structure": "a measured one from the Crystallography Open Database"}, "ground_state": {"method": "r²SCAN+rVV10", "program": "dft", "energy_above_hull_meV_per_atom": 0, "magnetic_order": "none"}, "notes_on_the_results": {"notes": ["Relaxing moves the nearest atoms: 4 Te by 0.24 Å inwards on average.", "It has no moment in this cell, where both spins share an odd number of electrons equally, though a lone vacancy would have at least one unpaired. The crystal's gap in r²SCAN+rVV10 is 0.78 eV, and the vacancy leaves 1.0 holes in the valence band or near it. Electrons or holes crowd the band of so small a cell, and an estimate of that, 0.18 eV, has been taken off the energy. Even so, the vacancy's energy can lie 0.5 eV from a lone one's.", "A learned potential (PET-OMat) gave DFT its first guess, and found no other low minimum by pushing the atoms around this vacancy.", "The remaining notes are on the crystal's structure and ground state.", "Learned potentials relaxed some other structures of this formula and put them higher, and DFT didn't calculate them, so one may still be lower."]}, "run_times": {"this_property": ["The learned potential PET-OMat, relaxations of a supercell with a vacancy (63 atoms, 1 defect position): 56 s on 16 vCPUs (AMD EPYC).", "r²SCAN+rVV10 relaxation in a fixed cell, 2 runs (9 k-points, 4 steps): 36 s (64 atoms) and 61 s (63 atoms) on 16 vCPUs (AMD EPYC).", "r²SCAN+rVV10 single point, 3 runs (63 atoms): from 65 s (9 k-points, spin-polarised) to 94 s (3×3×3 k-mesh) on 16 vCPUs (AMD EPYC), summing to 4.0 min.", "r²SCAN+rVV10 single point, 2 runs: 6 s (8 atoms, 72 k-points) and 2.5 min (63 atoms, 9 k-points) on 4 vCPUs (AMD EPYC).", "Together these used 1.9 vCPU-hours.", "Its runs, timed or not, include those on the perfect crystal, but not any shared ones behind its element's energy."]}}